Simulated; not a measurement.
{"formula": "Ca3MgFe2(CO3)6", "space_group": "P-1", "property": "orbital make-up of the electronic states", "method": {"name": "r²SCAN+U (U = 2.5 eV on Fe), with Löwdin's projections of the states", "program": "our DFT code", "known_error": "In our tests on eleven compounds of Cr to Ni, VASP's U, which acts on other orbitals than our DFT code's, gave the d states 1 to 9 points more of the valence edge, in one made the lowest empty state another band's, and moved the d states' centre up by up to 0.4 eV and the anion's p down by up to 0.6 in the five where those were compared, while another choice of orbitals often changes a share by 10 to 60% of itself."}, "notes": ["Our DFT code projects the states on free atoms' orbitals, made orthogonal by Löwdin's method, and our own script averages over energy, so counts and shares are approximate.", "A shell's centre is the mean energy of the middle 80% of its filled states, over all its element's atoms, and its marks are the means around their 10% and 90% points. Its count includes its share of the bonds, so a formally empty shell has one too.", "What a shell has below the lowest energy that is counted, as in the 2s bands of N, O and F, is left out, so its count can be short.", "Energies are from the valence-band top, and states are counted down to −12 eV. A shell may have gaps between its marks, so its centre is a mean and needn't be a level. Weight in a distant band can pull a mark far out, and the centre too.", "The U lowers the filled states of the shell that it acts on and raises the empty ones, so these figures depend on its size.", "The shares of the highest filled and the lowest empty state are means over any states that are degenerate with them. Those within 0.3 eV can differ, since a flatter band nearby can outweigh that state.", "The rest of the states lies in shells that aren't named, such as most elements' outer s, or in no orbital, as between the atoms. Most metals' empty p shells aren't projected on, so their neighbours' counts and shares take in part of that weight.", "The empty d shell of Ca is projected on for the shares, and not for the counts.", "The d shell of Ca is wide enough to take in part of the neighbours' states, so its weight in the filled states can be too high.", "The remaining notes are on the crystal's structure and ground state.", "In our tests on oxides, the gap in r²SCAN with a U missed measured ones by 0.5 eV on average, and was about as often too wide as too narrow.", "r²SCAN+U can choose the wrong magnetic order, or give one to a crystal that really has none.", "With a U, an order of the d orbitals can distort a crystal far more than it really does."], "caution": "The crystal's structure or ground state is in some doubt; see the notes after the results.", "values": {"filled_shells": {"Fe 3d": {"electrons_per_atom": 6.2, "centre_eV": -3.19, "lower_mark_eV": -5.9, "upper_mark_eV": -0.2}, "C 2p": {"electrons_per_atom": 1.4, "centre_eV": -7.63, "lower_mark_eV": -8.3, "upper_mark_eV": -6.5}, "O 2p": {"electrons_per_atom": 4.9, "centre_eV": -4.78, "lower_mark_eV": -8.7, "upper_mark_eV": -2.2}}, "shares_within_0.3_eV_of_the_valence_band_top_percent": {"Fe 3d": 91, "O 2p": 7, "the rest": 1}, "shares_within_0.3_eV_of_the_conduction_band_bottom_percent": {"Fe 3d": 88, "C 2p": 5, "O 2p": 4, "Ca 3d": 1, "the rest": 3}, "shares_of_the_highest_filled_state_percent": {"Fe 3d": 91, "O 2p": 8, "the rest": 1}, "shares_of_the_lowest_empty_state_percent": {"Fe 3d": 70, "C 2p": 15, "O 2p": 6, "the rest": 9}}, "structure": {"cell": {"a": 4.811, "b": 4.83, "c": 16.095, "alpha": 90.37, "beta": 90.38, "gamma": 119.43}, "sites": [["Ca", "1a", 0, 0, 0], ["Ca", "2i", 0.3283, 0.6633, 0.3364], ["Mg", "1b", 0, 0, 0.5], ["Fe", "2i", 0.3361, 0.6682, 0.832], ["C", "2i", 0.0057, 0.0015, 0.7542], ["C", "2i", 0.3341, 0.6657, 0.09], ["C", "2i", 0.3366, 0.6687, 0.575], ["O", "2i", 0.0298, 0.7467, 0.7545], ["O", "2i", 0.0571, 0.6423, 0.0884], ["O", "2i", 0.0923, 0.3882, 0.5762], ["O", "2i", 0.2592, 0.275, 0.7527], ["O", "2i", 0.2705, 0.0201, 0.2477], ["O", "2i", 0.2988, 0.9143, 0.5762], ["O", "2i", 0.3603, 0.412, 0.09], ["O", "2i", 0.3804, 0.2955, 0.4242], ["O", "2i", 0.4136, 0.0601, 0.9115]], "relaxed_in": "r²SCAN+U (U = 2.5 eV on Fe)", "starting_structure": "a calculated one from the Materials Project"}, "ground_state": {"method": "r²SCAN+U", "program": "our DFT code", "energy_above_hull_meV_per_atom": 1, "magnetic_order": "antiferromagnetic"}, "notes_on_the_results": {"notes": ["The remaining notes are on the crystal's structure and ground state.", "The crystal's relaxation began in space group P-3 with 30 atoms in the primitive cell, and didn't keep that symmetry.", "The electrons with a U may settle in several states, and this is the lowest that a search found in this cell."]}, "run_times": {"this_property": ["Our DFT code, r²SCAN+U single point with density of states, 2 runs (60 atoms, 54 k-points, 336-point k-mesh for the density of states, spin-polarised): 5.6 to 7.1 min each on 16 vCPUs (AMD EPYC).", "Of these, the runs added for the analysis of the shells (methods run: r²SCAN+U) used 90 vCPU-minutes.", "Of these, the runs added for the analysis of the band edges (methods run: r²SCAN+U) used 1.9 vCPU-hours.", "A calculation may also rest on runs that weren't added for it."]}}